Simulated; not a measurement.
{"formula": "KGd2AgS4", "space_group": "Cmcm", "property": "refractive index and optical absorption", "method": {"name": "r²SCAN by independent particles, moved to HSE06's gap, without excitons, local fields, phonons or spin–orbit coupling", "program": "dft", "known_error": "We have no test on magnets, and in our tests on 54 other crystals with direct gaps over 1.2 eV, it missed the refractive index measured below the gap by 3% on average."}, "notes": ["In a magnet one shift for all transitions is crude, and those within an ion's own shell, which colour many such crystals, are missing. r²SCAN misplaces the f levels of Gd, so the transitions from or to them are unreliable.", "The onsets share the error of HSE06's gap. In our tests on 80 compounds of Cu or Ag, HSE06 missed the measured gap by 0.35 eV on average, and was usually too narrow.", "Coordinates of k are in the reciprocal axes of the conventional cell.", "The remaining notes are on the crystal's structure and ground state.", "The gap in r²SCAN is typically 20 to 30% too narrow, by our tests.", "r²SCAN can choose the wrong magnetic order, or give one to a crystal that really has none."], "values": {"refractive_index_at_long_wavelengths": 2.37, "electronic_permittivity": 5.62, "refractive_index_at_589_nm": 2.53, "refractive_index_at_589_nm_by_polarisation": {"along a": 2.54, "along b": 2.46, "along c": 2.57}, "birefringence_at_long_wavelengths": 0.087, "birefringence_at_589_nm": 0.111, "abbe_number": null, "onset_of_direct_absorption_at_1_per_μm_eV": 2.63, "onset_above_band_gap_eV": 0.39, "onset_of_direct_absorption_at_10_per_μm_eV": 3.39, "direct_absorption_at_589_nm_per_μm": 0, "efficiency_of_an_ideal_solar_cell_0.5_μm_thick_by_direct_absorption_percent": 8.0}, "structure": {"cell": {"a": 4.075, "b": 13.537, "c": 14.222}, "sites": [["K", "4c", 0, 0.1156, 0.25], ["Ag", "4c", 0, 0.8368, 0.25], ["Gd", "8f", 0, 0.3679, 0.065], ["S", "4a", 0, 0, 0], ["S", "4c", 0, 0.4434, 0.25], ["S", "8f", 0, 0.2649, 0.6034]], "relaxed_in": "r²SCAN", "starting_structure": "a calculated one, made by putting other elements into a structure from the Materials Project or the Crystallography Open Database and relaxing it with the learned potential PET-OMat"}, "ground_state": {"method": "r²SCAN", "program": "dft", "energy_above_hull_meV_per_atom": 9, "magnetic_order": "antiferromagnetic"}, "notes_on_the_results": {"notes": ["Every transition is moved up by 0.59 eV, which makes the least direct gap 2.34 eV, as in HSE06. The band gap in HSE06 is 2.24 eV, and without phonons nothing is absorbed between the two.", "The transition across r²SCAN's least direct gap, at the zone-boundary point k = (0, 1, 0), is forbidden or nearly so: its Kane energy 2|p|²/m is under 0.01 eV. The first transition at that point whose mean Kane energy is 1 eV or more lies 1.09 eV higher.", "Some polarisation reaches 1 per μm at 2.57 eV, and at 2.67 eV all of them do, a spread of 0.10 eV. By axis, it is first reached at 2.67 eV along a, 2.63 eV along b and 2.57 eV along c.", "Up to 9 eV, the mean ε₂, smoothed by 0.1 eV, has peaks of 8.2 at 4.6 eV and 6.3 at 6.9 eV.", "The mean index rises by 0.1695 from 656 to 486 nm, for an Abbe number of 9.0, which doesn't count, since the crystal absorbs at or near those wavelengths.", "Sunlight (AM1.5G) offers 10.0 mA/cm² above the band gap of 2.24 eV, of which a film 500 nm thick on a mirror, with no reflection at its front, absorbs 4.5 by direct transitions. With only the radiative loss of a perfect absorber with that gap, a film's efficiency would be 8.0%."]}, "run_times": {"this_property": ["HSE06 single point with band energies (16 atoms, 24 k-points, bands at 2 k-points, spin-polarised): 1.8 min on 16 vCPUs (Intel Xeon).", "r²SCAN single point with independent-particle optics (16 atoms, 96 k-points, 208 bands, k·p interpolation between the k-points, spin-polarised): 3.1 min on 16 vCPUs (Intel Xeon).", "r²SCAN single point with independent-particle optics (16 atoms, 96 k-points, 1 k-point for the optics, 76 empty bands, spin-polarised): 2.2 min on 16 vCPUs (Intel Xeon).", "Together these used 1.9 vCPU-hours."]}}